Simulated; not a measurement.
{"formula": "Fe3Pt5", "space_group": "Cmmm", "property": "plasma frequency and Fermi velocity", "method": {"name": "r²SCAN", "program": "The DFT code and BoltzTraP2 26.3.1", "known_error": "In our tests on 28 metals, its plasma frequencies missed the measured ones by 13% in the median and were mostly too high, most of all in the magnets Fe and FeSn, at 1.7 and 2.6 times the measured."}, "notes": ["BoltzTraP2 interpolated the bands from 1826 irreducible k-points. The sums over the Fermi surface are at 300 K, without spin–orbit coupling, averaged over magnetic domains. The plasma frequency is Drude's, unscreened. All electrons are taken to have one mean free path λ, which isn't calculated. Correlations that make electrons heavier are left out.", "These are the figures of the magnetic order that is given, and can change much with that order.", "The remaining notes are on the crystal's structure and ground state.", "r²SCAN puts the magnetic metals Cr, Fe and Co too low in energy beside many of their compounds, so one that has been made can seem unstable, most of all where that element is among its competing phases.", "r²SCAN can give a metal moments that are too large, or that the real one lacks, and can choose the wrong order."], "structure": {"cell": {"a": 7.648, "b": 7.756, "c": 3.862}, "sites": [["Fe", "2a", 0, 0, 0], ["Fe", "4j", 0, 0.2541, 0.5], ["Pt", "2b", 0.5, 0, 0], ["Pt", "4e", 0.25, 0.25, 0], ["Pt", "4h", 0.235, 0, 0.5]], "relaxed_in": "r²SCAN", "starting_structure": "a calculated one from the Alexandria database"}, "values": {"plasma_frequency_eV": 2.93, "rms_fermi_velocity_1e5_m_per_s": 3.39, "resistivity_times_mean_free_path_1e-16_ohm_m2": 21.5, "lowest_plasma_frequency_eV": 2.76, "highest_plasma_frequency_eV": 3.11, "resistivity_times_mean_free_path_along_best_axis_1e-16_ohm_m2": 18.7, "resistivity_times_mean_free_path_along_worst_axis_1e-16_ohm_m2": 23.3}, "ground_state": {"method": "r²SCAN", "program": "dft", "energy_above_hull_meV_per_atom": 1, "magnetic_order": "antiferromagnetic"}, "notes_on_the_results": {"notes": ["The plasma frequency is 3.11 eV along c, 2.90 along b and 2.76 along a, with a root mean square of 2.93. On their own k-mesh, these sums have 0.41 states per eV and atom at the Fermi level.", "The resistivity times λ is 18.7 × 10⁻¹⁶ Ω m² along c, 23.2 along b and 23.3 along a, with a harmonic mean of 21.5."]}, "run_times": {"this_property": ["r²SCAN single point with band energies, 13 runs (16 atoms, 448 k-points, spin-polarised): from 37 s (bands at 95 k-points) to 1.9 min (bands at 320 k-points) on 16 vCPUs, summing to 15 min.", "BoltzTraP2, band interpolation and Boltzmann transport, 4 runs (16 atoms): from 4 s (20 bands, 95 irreducible k-points) to 23 s (22 bands, 1,826 irreducible k-points) on 4 vCPUs (AMD EPYC), summing to 40 s.", "Together these used 4.0 vCPU-hours."]}}